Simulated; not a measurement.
{"film": "amorphous In–Y oxide (In:Y = 5:1)", "defect": "one added H", "series": "Added H atoms in amorphous In–Y oxide (In:Y = 5:1), from site to site", "method": "Plane-wave PAW DFT in our DFT code, at the one k-point (¼, ¼, ¼) and at the film's own fixed lattice. r²SCAN found the structures, with the middle of a smooth cutoff at 330 eV in the searches and then at 540 eV. HSE06, DD-PBE0 and HISS are single points at those structures, at 510 eV. DD-PBE0 has 1/ε∞ = 0.248 of exact exchange, by the film's calculated ε∞, and HISS is a double range-separated hybrid. An even number of electrons was relaxed without spin, and then tested for a lower magnetic state in r²SCAN, but in the hybrids only at saddles with a narrow gap. \"HSE06, relaxed\" is no single point, but has each structure converged again in HSE06. At each charge DFT relaxed starting structures about the site, and for a full shell that stayed there a learned potential proposed more. The lowest form at the site was taken, which needn't be the lowest in the cell. Where hops were searched, it then settled, step by step, into any lower minimum that it reaches with its electrons kept, either over less than 0.2 eV or, if that minimum is no hop away, by a way no higher than its lowest hop. Values are for the settled form unless they say otherwise. H was searched throughout one sphere, of radius 3.5 Å about an O, so its forms lie at different places. At +1 it's a hydroxyl. At −1 it was searched as H⁻ on metal, and separately as a hydroxyl beside two electrons that metals trap within 4.2 Å of the H, and a level takes the lower of those in each method unless it says otherwise. That second search mostly began by drawing two metals together as the O between them made way, or by making room for a lone pair on any Sn, Sb or Ge. It had no learned potential, hops or settling, so how fast its form arises is unknown, and charge 0 wasn't started from it. A hop moves an O or H by over 1.5 Å to another site, or changes what an H is bonded to. It keeps any trapped electrons at every minimum and saddle on its way, and in r²SCAN has a barrier back of at least 0.15 eV. Its barrier is r²SCAN's highest saddle over the start, with no zero-point energy or correction for images. Where it has several, those within 0.1 eV of that one were tested too, and some lower ones, as where its prefactor is large. Its rate adds the waiting time over any of them that lengthens the wait by a quarter or more in some method. An untested one may still be the slowest. A rate is along that one way, and counts no time in any minimum but the start. A hop's end may fall further. A single hop may be undone, so these aren't the activation energies of diffusion. Climbing-image nudged elastic bands (NEBs) ran towards the likeliest neighbouring minima. A saddle was sought at each hump, and any that converged was relaxed down both sides, until saddles, or NEBs with no hump, joined the two ends, or a few rounds had run. The lowest hops found are given, with each sort of end in turn. Rates are from harmonic transition-state theory with quantum modes and no thermal expansion, times Skodje and Truhlar's tunnelling factor for a parabolic barrier. A prefactor is one saddle's rate divided by exp(−barrier/kT), so it includes the zero-point energy, which the barrier leaves out. Every method's rate has r²SCAN's prefactor, in which any other mode within 15 cm⁻¹ of zero counts as 15. The modes are the whole cell's, at the lower cutoff. Structures and charges are r²SCAN's. A metal counts as bonded to O and to H within 2.65 and 2.45 Å for In and 2.95 and 2.7 Å for Y. A bond to O is broken or made if it passes that by 0.15 Å on both sides. Coordinates are in Å from the O, the vacant site, the H or the middle of two H.", "film's_making": "The film is modelled by 6 cubic and periodic cells of 150 atoms, with no surface and no hydrogen of their own. They're fully oxidised (In at +3, Y at +3), so no cation dopes them, and they have no carriers. A learned potential cooled each from a melt, at 30 K/ps from 1,900 to 700 K, at no pressure. Its cations began mixed at random, and cells so small can't show whether they would separate. 2 more of this film's cells were dropped for beginning to crystallise. r²SCAN relaxed the cells to zero pressure, though a cube keeps a shear stress, mostly of 1 to 2 GPa, and aged them: it put a vacancy (neutral, and +2) or a proton at each O, or a hydride beside each metal atom, relaxed, undid that and relaxed again, and kept forms that were over 0.04 eV lower with no O–O or metal–metal bond. A wider search can still find lower ones. A sputtered or ALD film isn't made so, and its structure may differ.", "known_errors": "A random sample of defects was repeated, across some tens of amorphous oxides of In or Sn with various other cations. At the same structures, 55 r²SCAN barriers differed in VASP by 0.04 eV (root mean square; 5% of their mean). Against the RPA at the same structures, 227 barriers differed by 14% of their mean in r²SCAN, 8% in HSE06, 7% in DD-PBE0 and 18% in HISS (root mean squares). On average r²SCAN's were 7% lower, and HISS's 7% higher. The following tests are of the same methods in amorphous In–Ga–Zn oxides, and not in this film. At 34 sites r²SCAN's search was repeated with twice the effort and another seed. Of their 50 lowest barriers, 37 stayed within 0.05 eV. The rest moved by a median of 24%, and three several-fold, mostly as the defect began in another form. At the full cutoff and with opposite finite differences, 12 hops' r²SCAN prefactors moved by 0.08 of a decade (root mean square; 20%), but the harmonic approximation itself wasn't tested. Converged again in cells eight times as large, in r²SCAN at the lower cutoff, 61 barriers moved by 0.10 eV (root mean square; 12% of their mean), and most where the defect rearranges the film widely. Nine more had saddles whose filled level lay over r²SCAN's conduction edge or within 0.3 eV of it, and at least four of those ionised. Even with their electrons kept at the defect, the nine fell by 25% on average (17% in HSE06 at those structures), and two by over 75%. ", "lab_check": "Nothing that this method gives for defects in this film has been checked against measurements. Against six measured amorphous oxides with Sn or Mg, HSE06's gaps were on average 31% too narrow, and HISS's and DD-PBE0's 12 and 15% off (root mean squares). What follows is of the same method in oxides of In, Ga and Zn alone. We found no measurement of single hops in a film, or of H⁻'s, so only H⁺'s long-range diffusion was tested. For H⁺ in crystalline In₂O₃, HSE06's diffusivity at 450 °C was 6 times the measured one, within our bar of 30 times, but its activation energy was 44% (0.21 eV) too high, which misses our bar of 25%. In amorphous InGaZnO₄, HSE06's diffusivity (a geometric mean of eight cells) was off from four measured ones by a factor of 12 (from the logarithms' root mean square), within the bar of 30, being about 12 times too low at 100 °C and 19 times too high at 400. Its activation energy was 54% (0.44 eV) over the slope through those four, which misses the bar of 25%, and the other methods' were 46 to 68% over. The search was widened after the first comparison, in which HSE06 had a factor of 14 and 61%. The four are from one study, by way of a later paper's figure, of films rich in H whose ratio we took to be 1:1:1, and don't lie on one line: deuterium's slope up to 200 °C is 0.89 eV, and H's from 300 °C is 1.29. In crystalline ZnO, where we set no bar as measured slopes disagree, HSE06's diffusivity at 300 °C was about 85 times two measured ones, which traps may lower. Models of films' anneals and transistors' drift that were built on like calculations have missed their tests against measurements.", "cell": {"atoms": "In50 Y10 O90", "side_Å": 12.63, "film's_density_g/cm³": 6.63}, "site": "cell 1, site 65, an O that was chosen at random, apart from its cell's others", "charges": [{"charge": "+1", "start": {"hydrogen_is": "a hydroxyl", "hydrogen": [{"nearest_O_Å": 0.991, "next_O_Å": 1.59, "between_those_O_Å": 2.57, "nearest_O's_metals": "In at 2.22 Å (6 O), Y at 2.29 Å (7 O), In at 2.33 Å (6 O)", "Bader_charge_e": 0.61}]}, "search": "33 relaxations at neighbouring places, 76 NEBs and 80 saddles", "hops": [{"hop": "the proton moves to another O", "saddles_on_the_way": 4, "at_the_highest": "H turns on its O", "H_moves_Å": [3.27], "film's_change": {"furthest_move": "O by 0.59 Å", "move_over_0.5_Å": "1 O", "bonds_broken": "1 Y–O"}, "saddle": {"its_unstable_mode_moves_most": "H", "hydrogen": [{"nearest_O_Å": 0.991, "next_O_Å": 1.68, "between_those_O_Å": 2.53, "nearest_O's_metals": "In at 2.18 Å (6 O), In at 2.25 Å (6 O), In at 2.40 Å (6 O)", "Bader_charge_e": 0.57}], "atoms_within_3.5_Å_of_the_moving_H_xyz": "H 0.00 0.00 0.00; O -0.55 0.67 0.48; O 1.16 -1.18 0.24; In -0.67 -1.58 1.30; In 1.22 1.94 0.35; O 0.18 -0.83 -2.44; O 0.57 1.88 -1.72; In 2.05 -0.34 -1.62; Y -1.58 0.56 -2.35; O -2.70 -0.79 1.09; In -2.60 1.40 1.06; O 3.03 0.86 -0.23; In -0.43 -2.69 -1.81; Y 2.59 -0.67 1.90; O -2.21 2.20 -1.05; O 1.76 1.51 2.38; O 0.19 -1.14 3.12; O -1.55 -3.01 -0.01; O -2.41 -1.56 -2.00", "imaginary_wavenumber_cm⁻¹": 225}, "end": {"hydrogen_is": "a hydroxyl", "hydrogen": [{"nearest_O_Å": 0.975, "next_O_Å": 2.02, "between_those_O_Å": 2.94, "nearest_O's_metals": "In at 2.18 Å (6 O), In at 2.26 Å (6 O), In at 2.27 Å (6 O)", "Bader_charge_e": 0.56}]}, "end_over_the_start_eV": {"r²SCAN": 0.57, "HSE06": 0.55, "DD-PBE0": 0.55, "HISS": 0.56, "HSE06, relaxed": 0.57}, "barrier_eV": {"r²SCAN": 0.86, "HSE06": 0.88, "DD-PBE0": 0.88, "HISS": 0.93, "HSE06, relaxed": 0.9}, "barrier's_range_across_methods": {"eV": 0.06, "percent_of_their_mean": 7}, "zero-point_change_eV": -0.04, "other_saddles_that_slow_it": [{"over_r²SCAN's_highest_eV": {"r²SCAN": -0.03, "HSE06": -0.01, "DD-PBE0": 0.0, "HISS": 0.03}, "imaginary_wavenumber_cm⁻¹": 505, "zero-point_change_eV": -0.12, "prefactor_THz": {"100 °C": 120.0, "250 °C": 47.0, "400 °C": 29.0}}, {"over_r²SCAN's_highest_eV": {"r²SCAN": -0.06, "HSE06": -0.05, "DD-PBE0": -0.05, "HISS": -0.06}, "imaginary_wavenumber_cm⁻¹": 206, "zero-point_change_eV": -0.02, "prefactor_THz": {"100 °C": 8.5, "250 °C": 9.0, "400 °C": 9.4}}], "rates": {"100 °C": {"prefactor_THz": 16.0, "log10_of_the_rate_per_second": {"r²SCAN": 1.4, "HSE06": 1.1, "DD-PBE0": 1.1, "HISS": 0.5, "HSE06, relaxed": 0.9}, "range_in_decades": 0.9, "H's_rate_over_D's": 1.3}, "250 °C": {"prefactor_THz": 14.0, "log10_of_the_rate_per_second": {"r²SCAN": 4.6, "HSE06": 4.4, "DD-PBE0": 4.4, "HISS": 3.9, "HSE06, relaxed": 4.3}, "range_in_decades": 0.7, "H's_rate_over_D's": 1.3}, "400 °C": {"prefactor_THz": 14.0, "log10_of_the_rate_per_second": {"r²SCAN": 6.4, "HSE06": 6.2, "DD-PBE0": 6.2, "HISS": 5.9, "HSE06, relaxed": 6.1}, "range_in_decades": 0.5, "H's_rate_over_D's": 1.2}}, "notes": ["Its rates, and H's over D's (in r²SCAN), count the other saddles given too, while the barrier and the prefactor beside them are those of r²SCAN's highest alone. A height over it is from single points at both saddles, as the search left them, with spin tested only at a narrow gap. Relaxed HSE06 takes HSE06's."]}, {"hop": "the proton moves to another O", "saddles_on_the_way": 1, "H_moves_Å": [2.25], "film's_change": {"furthest_move": "O by 1.02 Å", "move_over_0.5_Å": "4 O", "bonds_broken": "2 In–O and 1 Y–O", "bonds_made": "2 In–O"}, "saddle": {"its_unstable_mode_moves_most": "H", "hydrogen": [{"nearest_O_Å": 1.117, "next_O_Å": 1.34, "between_those_O_Å": 2.44, "nearest_O's_metals": "In at 2.14 Å (6 O), Y at 2.47 Å (7 O), Y at 2.49 Å (7 O), In at 2.50 Å (6 O)", "Bader_charge_e": 0.59}], "atoms_within_3.5_Å_of_the_moving_H_xyz": "H 0.00 0.00 0.00; O 0.77 -0.59 0.56; O -0.86 0.95 -0.40; Y 0.43 1.75 1.29; In -0.55 -2.26 0.73; O -1.00 -1.70 -1.60; In 1.09 -1.50 -1.75; O -2.07 -1.16 1.49; In -0.14 1.91 -2.26; In -2.82 0.90 0.49; O 1.02 0.30 -2.99; O 2.93 -0.51 -1.16; O 0.84 3.07 -0.84; O 2.68 1.51 1.24; O -2.02 1.21 2.41; Y 3.21 -0.77 0.97; O 0.86 -3.36 -0.37", "imaginary_wavenumber_cm⁻¹": 254}, "end": {"hydrogen_is": "a hydroxyl", "hydrogen": [{"nearest_O_Å": 1.022, "next_O_Å": 1.53, "between_those_O_Å": 2.48, "nearest_O's_metals": "In at 2.12 Å (6 O), Y at 2.34 Å (7 O), Y at 2.42 Å (7 O)", "Bader_charge_e": 0.59}]}, "end_over_the_start_eV": {"r²SCAN": 0.69, "HSE06": 0.67, "DD-PBE0": 0.68, "HISS": 0.69, "HSE06, relaxed": 0.67}, "barrier_eV": {"r²SCAN": 0.99, "HSE06": 1.05, "DD-PBE0": 1.05, "HISS": 1.13, "HSE06, relaxed": 1.04}, "barrier's_range_across_methods": {"eV": 0.14, "percent_of_their_mean": 14}, "zero-point_change_eV": -0.11, "rates": {"100 °C": {"prefactor_THz": 1100.0, "log10_of_the_rate_per_second": {"r²SCAN": 1.7, "HSE06": 0.9, "DD-PBE0": 0.8, "HISS": -0.3, "HSE06, relaxed": 1.1}, "range_in_decades": 1.9, "H's_rate_over_D's": 2.2}, "250 °C": {"prefactor_THz": 530.0, "log10_of_the_rate_per_second": {"r²SCAN": 5.2, "HSE06": 4.6, "DD-PBE0": 4.6, "HISS": 3.8, "HSE06, relaxed": 4.7}, "range_in_decades": 1.4, "H's_rate_over_D's": 1.8}, "400 °C": {"prefactor_THz": 360.0, "log10_of_the_rate_per_second": {"r²SCAN": 7.1, "HSE06": 6.7, "DD-PBE0": 6.7, "HISS": 6.1, "HSE06, relaxed": 6.8}, "range_in_decades": 1.1, "H's_rate_over_D's": 1.6}}}, {"hop": "the proton moves to another O", "saddles_on_the_way": 2, "H_moves_Å": [3.11], "film's_change": {"furthest_move": "O by 1.05 Å", "move_over_0.5_Å": "5 O and 1 In", "bonds_broken": "4 In–O", "bonds_made": "3 In–O"}, "saddle": {"its_unstable_mode_moves_most": "H", "hydrogen": [{"nearest_O_Å": 1.162, "next_O_Å": 1.34, "between_those_O_Å": 2.5, "nearest_O's_metals": "In at 2.03 Å (5 O), In at 2.19 Å (6 O), In at 2.21 Å (5 O)", "Bader_charge_e": 0.59}], "atoms_within_3.5_Å_of_the_moving_H_xyz": "H 0.00 0.00 0.00; O -0.36 -0.84 0.71; O 0.35 1.04 -0.77; In -1.65 1.44 -0.19; In 1.34 -1.86 0.26; O -0.91 1.41 1.76; O 0.36 -1.35 -2.07; O -2.32 -0.40 -1.13; O 2.43 -0.34 1.09; Y 1.92 1.85 0.57; In -2.18 -1.96 0.25; In -0.92 -0.48 2.81; In -1.21 -0.20 -2.98", "imaginary_wavenumber_cm⁻¹": 863}, "end": {"hydrogen_is": "a hydroxyl", "hydrogen": [{"nearest_O_Å": 1.008, "next_O_Å": 1.53, "between_those_O_Å": 2.53, "nearest_O's_metals": "In at 2.12 Å (5 O), In at 2.15 Å (6 O), Y at 2.73 Å (7 O)", "Bader_charge_e": 0.61}]}, "end_over_the_start_eV": {"r²SCAN": 0.28, "HSE06": 0.19, "DD-PBE0": 0.19, "HISS": 0.16, "HSE06, relaxed": 0.19}, "barrier_eV": {"r²SCAN": 1.16, "HSE06": 1.13, "DD-PBE0": 1.14, "HISS": 1.2, "HSE06, relaxed": 1.13}, "barrier's_range_across_methods": {"eV": 0.07, "percent_of_their_mean": 6}, "zero-point_change_eV": -0.09, "rates": {"100 °C": {"prefactor_THz": 230.0, "log10_of_the_rate_per_second": {"r²SCAN": -1.3, "HSE06": -1.0, "DD-PBE0": -1.1, "HISS": -1.9, "HSE06, relaxed": -0.9}, "range_in_decades": 1.0, "H's_rate_over_D's": 3.9}, "250 °C": {"prefactor_THz": 86.0, "log10_of_the_rate_per_second": {"r²SCAN": 2.8, "HSE06": 3.0, "DD-PBE0": 2.9, "HISS": 2.3, "HSE06, relaxed": 3.1}, "range_in_decades": 0.7, "H's_rate_over_D's": 2.6}, "400 °C": {"prefactor_THz": 52.0, "log10_of_the_rate_per_second": {"r²SCAN": 5.0, "HSE06": 5.2, "DD-PBE0": 5.2, "HISS": 4.7, "HSE06, relaxed": 5.3}, "range_in_decades": 0.6, "H's_rate_over_D's": 2.1}}}, {"hop": "the proton moves to another O", "saddles_on_the_way": 2, "H_moves_Å": [1.89], "film's_change": {"furthest_move": "O by 1.06 Å", "move_over_0.5_Å": "3 O", "bonds_broken": "2 In–O", "bonds_made": "2 In–O"}, "saddle": {"its_unstable_mode_moves_most": "H", "hydrogen": [{"nearest_O_Å": 1.195, "next_O_Å": 1.25, "between_those_O_Å": 2.38, "nearest_O's_metals": "In at 2.17 Å (6 O), In at 2.17 Å (6 O), In at 2.24 Å (6 O)", "Bader_charge_e": 0.6}], "atoms_within_3.5_Å_of_the_moving_H_xyz": "H 0.00 0.00 0.00; O 0.93 -0.35 -0.66; O -1.18 0.38 0.16; In -0.54 0.73 -1.96; O 0.20 -0.10 2.33; In -1.51 -1.11 1.72; In -0.69 2.21 1.19; In 0.16 -2.28 -1.28; O -0.18 -2.56 0.88; O 1.22 2.41 0.37; In 1.96 -0.92 1.83; O -1.35 -1.27 -2.32; In 3.01 -0.45 -1.27", "imaginary_wavenumber_cm⁻¹": 970}, "end": {"hydrogen_is": "a hydroxyl", "hydrogen": [{"nearest_O_Å": 0.998, "next_O_Å": 1.64, "between_those_O_Å": 2.52, "nearest_O's_metals": "In at 2.19 Å (5 O), In at 2.24 Å (6 O), In at 2.28 Å (6 O), In at 2.65 Å (6 O)", "Bader_charge_e": 0.61}]}, "end_over_the_start_eV": {"r²SCAN": 1.08, "HSE06": 1.08, "DD-PBE0": 1.08, "HISS": 1.13, "HSE06, relaxed": 1.06}, "barrier_eV": {"r²SCAN": 1.26, "HSE06": 1.28, "DD-PBE0": 1.29, "HISS": 1.38, "HSE06, relaxed": 1.25}, "barrier's_range_across_methods": {"eV": 0.13, "percent_of_their_mean": 10}, "zero-point_change_eV": -0.13, "rates": {"100 °C": {"prefactor_THz": 2300.0, "log10_of_the_rate_per_second": {"r²SCAN": -1.7, "HSE06": -1.9, "DD-PBE0": -2.0, "HISS": -3.3, "HSE06, relaxed": -1.6}, "range_in_decades": 1.7, "H's_rate_over_D's": 3.3}, "250 °C": {"prefactor_THz": 820.0, "log10_of_the_rate_per_second": {"r²SCAN": 2.8, "HSE06": 2.6, "DD-PBE0": 2.5, "HISS": 1.6, "HSE06, relaxed": 2.8}, "range_in_decades": 1.2, "H's_rate_over_D's": 2.4}, "400 °C": {"prefactor_THz": 490.0, "log10_of_the_rate_per_second": {"r²SCAN": 5.3, "HSE06": 5.1, "DD-PBE0": 5.0, "HISS": 4.4, "HSE06, relaxed": 5.3}, "range_in_decades": 0.9, "H's_rate_over_D's": 2.1}}}]}, {"charge": "−1", "start": {"hydrogen_is": "H on metal", "hydrogen": [{"nearest_O_Å": 2.507, "its_metals": "In at 2.00 Å (5 O), In at 2.07 Å (4 O)", "Bader_charge_e": -0.51}]}, "search": "22 relaxations at neighbouring places, 18 NEBs and 21 saddles", "ionising": "It can give electrons to the conduction band, as it becomes a hydroxyl. In r²SCAN the lowest such way found has its top 0.99 eV over the start. That is only an upper bound, and has no rate, since the band lies well over its true edge at this k-point.", "hops": [{"hop": "H moves among the metals", "saddles_on_the_way": 1, "H_moves_Å": [3.24], "film's_change": {"furthest_move": "O by 1.92 Å", "move_over_0.5_Å": "6 O and 1 In", "bonds_broken": "2 In–O and 2 Y–O", "bonds_made": "6 In–O"}, "saddle": {"its_unstable_mode_moves_most": "H", "hydrogen": [{"nearest_O_Å": 2.42, "its_metals": "In at 2.12 Å (6 O), In at 2.18 Å (5 O), In at 2.26 Å (5 O), In at 2.44 Å (5 O)", "Bader_charge_e": -0.52}], "atoms_within_3.5_Å_of_the_moving_H_xyz": "H 0.00 0.00 0.00; In 1.07 0.64 -1.72; In 1.56 -0.95 1.19; In 0.51 1.90 1.11; O 2.19 1.02 0.15; In -2.39 0.25 -0.43; O -1.69 1.33 1.20; O 1.85 -1.45 -0.82; O -1.72 -1.73 -0.72; O -1.21 1.25 -1.95; O 0.69 0.33 2.58; In 0.17 -2.54 -1.40; O 0.16 -0.98 -2.85; O 0.46 -2.86 1.05; In -1.42 0.25 3.00", "imaginary_wavenumber_cm⁻¹": 100}, "end": {"hydrogen_is": "H on metal", "hydrogen": [{"nearest_O_Å": 2.337, "its_metals": "In at 1.96 Å (5 O), In at 1.99 Å (5 O), In at 2.22 Å (5 O)", "Bader_charge_e": -0.5}]}, "end_over_the_start_eV": {"r²SCAN": 0.44, "HSE06": 0.44, "DD-PBE0": 0.44, "HISS": 0.52, "HSE06, relaxed": 0.44}, "barrier_eV": {"r²SCAN": 0.86, "HSE06": 0.92, "DD-PBE0": 0.92, "HISS": 1.09, "HSE06, relaxed": 0.92}, "barrier's_range_across_methods": {"eV": 0.23, "percent_of_their_mean": 25}, "zero-point_change_eV": -0.03, "rates": {"100 °C": {"prefactor_THz": 4.2, "log10_of_the_rate_per_second": {"r²SCAN": 1.1, "HSE06": 0.2, "DD-PBE0": 0.2, "HISS": -2.0, "HSE06, relaxed": 0.2}, "range_in_decades": 3.1, "H's_rate_over_D's": 1.0}, "250 °C": {"prefactor_THz": 3.8, "log10_of_the_rate_per_second": {"r²SCAN": 4.3, "HSE06": 3.8, "DD-PBE0": 3.7, "HISS": 2.1, "HSE06, relaxed": 3.7}, "range_in_decades": 2.2, "H's_rate_over_D's": 1.0}, "400 °C": {"prefactor_THz": 3.7, "log10_of_the_rate_per_second": {"r²SCAN": 6.2, "HSE06": 5.7, "DD-PBE0": 5.7, "HISS": 4.4, "HSE06, relaxed": 5.7}, "range_in_decades": 1.7, "H's_rate_over_D's": 1.0}}}, {"hop": "H moves among the metals", "saddles_on_the_way": 1, "H_moves_Å": [3.49], "film's_change": {"furthest_move": "O by 0.60 Å", "move_over_0.5_Å": "1 O", "bonds_broken": "1 In–O", "bonds_made": "2 In–O"}, "saddle": {"its_unstable_mode_moves_most": "H", "hydrogen": [{"nearest_O_Å": 2.126, "its_metals": "In at 1.76 Å (4 O), In at 1.90 Å (6 O), In at 2.29 Å (5 O)", "Bader_charge_e": -0.43}], "atoms_within_3.5_Å_of_the_moving_H_xyz": "H 0.00 0.00 0.00; In -0.91 0.65 1.36; In -0.44 0.61 -1.74; O 1.76 -0.01 -1.19; O 0.73 -0.62 2.01; In 1.59 -1.65 0.11; O -2.23 0.80 -0.48; O -0.68 -1.74 -1.80; O -0.31 2.72 -1.43; In 2.89 1.35 -0.11; O 0.36 -3.27 0.71; O -0.17 2.04 2.72; In -1.52 -3.13 -0.28", "imaginary_wavenumber_cm⁻¹": 366}, "end": {"hydrogen_is": "H on metal", "hydrogen": [{"nearest_O_Å": 2.365, "its_metals": "In at 1.95 Å (4 O), In at 1.98 Å (6 O)", "Bader_charge_e": -0.47}]}, "end_over_the_start_eV": {"r²SCAN": 0.96, "HSE06": 0.97, "DD-PBE0": 0.98, "HISS": 1.07, "HSE06, relaxed": 0.98}, "barrier_eV": {"r²SCAN": 1.17, "HSE06": 1.15, "DD-PBE0": 1.16, "HISS": 1.23, "HSE06, relaxed": 1.15}, "barrier's_range_across_methods": {"eV": 0.07, "percent_of_their_mean": 6}, "zero-point_change_eV": 0.02, "rates": {"100 °C": {"prefactor_THz": 2.4, "log10_of_the_rate_per_second": {"r²SCAN": -3.5, "HSE06": -3.2, "DD-PBE0": -3.2, "HISS": -4.2, "HSE06, relaxed": -3.2}, "range_in_decades": 1.0, "H's_rate_over_D's": 0.9}, "250 °C": {"prefactor_THz": 3.5, "log10_of_the_rate_per_second": {"r²SCAN": 1.2, "HSE06": 1.5, "DD-PBE0": 1.4, "HISS": 0.7, "HSE06, relaxed": 1.4}, "range_in_decades": 0.7, "H's_rate_over_D's": 1.0}, "400 °C": {"prefactor_THz": 4.2, "log10_of_the_rate_per_second": {"r²SCAN": 3.8, "HSE06": 4.0, "DD-PBE0": 4.0, "HISS": 3.4, "HSE06, relaxed": 4.0}, "range_in_decades": 0.6, "H's_rate_over_D's": 1.1}}}]}], "note_on_the_runs": "A run of rough relaxations has up to four, with the time of all and the steps of the longest.", "run_times": ["rough r²SCAN relaxations of a search, in our DFT code, 16 runs (151 atoms): 148 to 1,015 s each on 4 vCPUs (AMD EPYC, Intel Xeon).", "rough r²SCAN bands, with their saddles and descents, in our DFT code, 94 runs (151 atoms): 173 to 6,339 s each on 4 vCPUs (AMD EPYC, AMD EPYC 9755, Intel Xeon).", "r²SCAN saddle search and single point, in our DFT code, 7 runs (151 atoms): 209 to 728 s each on 8 vCPUs (AMD EPYC, Intel Xeon).", "single points in HSE06, DD-PBE0, HISS, with the search for lower states, in our DFT code, 11 runs (151 atoms): 41 to 75 s each on one H100.", "HSE06 saddle search and single point, in our DFT code, 6 runs (151 atoms): 28 to 47 s each on one H100.", "r²SCAN relaxation and single point, in our DFT code, 6 runs (151 atoms): 196 to 711 s each on 8 vCPUs (AMD EPYC, Intel Xeon).", "HSE06 relaxation and single point, in our DFT code, 4 runs (151 atoms): 23 to 37 s each on one H100.", "the whole cell's rough r²SCAN force constants, by finite differences, in our DFT code, 10 runs (151 atoms): 143 to 188 s each on one H100.", "HSE06 relaxation and single point, in our DFT code, 2 runs (151 atoms): 391 to 573 s each on 16 vCPUs (AMD EPYC, AMD EPYC 9755).", "single points in HSE06, DD-PBE0, HISS, with the search for lower states, in our DFT code (151 atoms): 642 s on 16 vCPUs (AMD EPYC).", "single points in r²SCAN, HSE06, DD-PBE0, HISS, with the search for lower states, in our DFT code, 3 runs (151 atoms): 42 to 46 s each on one H100."]}